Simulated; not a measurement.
{"formula": "Y5Pt", "space_group": "C2/m", "property": "magnetic ordering temperature, exchange couplings and magnons", "method": {"name": "r²SCAN linear response, with a classical Monte Carlo", "program": "The DFT code and UppASD 6.0.2"}, "notes": ["The spins are turned slightly, with all the electrons free to relax, and the energy is mapped on E = −Σ J e·e over pairs of unit vectors, so a positive J favours parallel spins.", "The response is on a k-mesh of 525 points, with 72 empty bands and a smearing of 0.1 eV.", "The model leaves out anisotropy, which can hold a collinear order against a small gain.", "The Curie–Weiss temperature is much rougher than an ordering temperature, and can have the wrong sign where couplings compete.", "A coupling's neighbours are the number of such pairs that an atom of its first site has, on average.", "An element's sites are numbered as they come in the structure.", "The values leave out spin–orbit coupling.", "The remaining notes are on the crystal's structure and ground state.", "r²SCAN can give a metal moments that are too large, or that the real one lacks, and can choose the wrong order."], "caution": "Some of these results are doubtful; see the notes after them.", "structure": {"cell": {"a": 12.259, "b": 3.662, "c": 8.511, "beta": 112.56}, "sites": [["Y", "2a", 0, 0, 0], ["Y", "4i", 0.3311, 0, 0.21], ["Y", "4i", 0.3691, 0, 0.6256], ["Pt", "2c", 0, 0, 0.5]], "relaxed_in": "r²SCAN", "starting_structure": "a calculated one from the Alexandria database"}, "values": {"curie_temperature_K": null, "mean_field_temperature_K": null, "curie_weiss_temperature_K": 321, "model_keeps_the_order": false, "magnon_bandwidth_meV": null, "mean_spins_with_what_they_induce_μB": {"Y1": 1.03}, "chief_couplings": [{"pair": "Y1–Y1", "distance_Å": 3.66, "neighbours": 2, "J_meV": 22.7}, {"pair": "Y1–Y1", "distance_Å": 6.4, "neighbours": 4, "J_meV": 5.3}, {"pair": "Y1–Y1", "distance_Å": 7.32, "neighbours": 2, "J_meV": -6.1}, {"pair": "Y1–Y1", "distance_Å": 8.23, "neighbours": 4, "J_meV": -4.6}, {"pair": "Y1–Y1", "distance_Å": 8.51, "neighbours": 2, "J_meV": 4.7}, {"pair": "Y1–Y1", "distance_Å": 8.56, "neighbours": 4, "J_meV": 11.8}, {"pair": "Y1–Y1", "distance_Å": 10.01, "neighbours": 4, "J_meV": -4.8}]}, "ground_state": {"method": "r²SCAN", "program": "dft", "energy_above_hull_meV_per_atom": 99, "magnetic_order": "ferromagnetic"}, "notes_on_the_results": {"notes": ["In this calculation it is a metal. The moment on Y2 (0.10 μB) counts as induced, and not as a spin.", "All of one atom's couplings add up to: Y1 +83.0 meV. The model fades them out between 7 and 14 Å, and each sum is of the faded ones, though the chief couplings are given whole.", "Cooled in UppASD, the model ends in a spiral with a period of about 18 Å, 2.0 meV per spin below this order. That gain is 4.5% of the cooled state's energy. In that state the Y1–Y1 pairs at 3.66 Å that are parallel in this order have a mean cosine of +0.31, and the Y1–Y1 pairs at 8.23 Å that are parallel in this order have a mean cosine of −0.31.", "In a classical Monte Carlo (UppASD) the cooled state orders at 196 K, against 335 K in mean field. Since that state isn't the collinear order that was calculated, neither of its temperatures is given as a value. Couplings from small turns may not hold so far from the calculated order, so they suggest only that turning some spins would lower it. Moments this small change their size as they turn, which the model leaves out, so the temperatures may be wrong by a factor of two or more."]}, "run_times": {"this_property": ["r²SCAN single point (6 atoms, 108 k-points, spin-polarised, light settings): 19 s on 4 vCPUs (AMD EPYC).", "r²SCAN single point with exchange couplings (6 atoms, 525 k-points, spin-polarised): 14 min on 16 vCPUs (AMD EPYC).", "UppASD, classical Heisenberg Monte Carlo temperature scan with the model's ground state (1 spin and 32 couplings per cell, supercells of some thousands of spins): 23 s on 16 vCPUs (Intel Xeon).", "Together these used 3.9 vCPU-hours."]}}